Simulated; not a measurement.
{"formula": "Ti4GeAsN2", "space_group": "P-6m2", "property": "Bader charges", "method": {"name": "r²SCAN, with Bader's analysis of the density", "program": "our DFT code", "known_error": "In our tests on over 100 crystals, our DFT code's and VASP's mean charges of an element differed by 0.01 e in the median, and by about 0.3 e at most, in perchlorates, where our DFT code's match a calculation with all the electrons."}, "notes": ["A Bader charge is not an oxidation state: in a salt it's usually smaller, and in an alloy it also counts how the atoms share the space.", "Our own script averages the atoms' charges, and gives any maximum of the density on a bond between two like atoms of a non-metal or metalloid to those atoms.", "Electrons between the atoms, as in an electride, count as an atom's unless the density has a maximum there."], "structure": {"cell": {"a": 3.12, "c": 12.174}, "sites": [["Ti", "2g", 0, 0, 0.3478], ["Ti", "2h", "1/3", "2/3", 0.1667], ["Ge", "1a", 0, 0, 0], ["As", "1d", "1/3", "2/3", 0.5], ["N", "2i", "2/3", "1/3", 0.2565]], "relaxed_in": "r²SCAN", "starting_structure": "a calculated one from the Open Quantum Materials Database"}, "values": {"mean_charges_e": {"Ti": 1.53, "Ge": -1.1, "As": -1.22, "N": -1.91}, "mean_basin_volumes_Å3": {"Ti": 9.2, "Ge": 21.8, "As": 20.3, "N": 11.9}}, "ground_state": {"method": "r²SCAN", "program": "our DFT code", "energy_above_hull_meV_per_atom": 61, "magnetic_order": "none"}, "run_times": {"this_property": ["Our DFT code, r²SCAN single point with Bader charges (8 atoms, 1,024 k-points): 28 s on 4 vCPUs (AMD EPYC)."]}}